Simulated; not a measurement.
{"formula": "EuMg2Sb2", "space_group": "P-3m1", "property": "the gap and the moments in a hybrid functional", "method": {"name": "a hybrid functional, starting from the crystal as relaxed in r²SCAN+rVV10", "program": "our DFT code", "settings": {"hybrid": "r2SCANh"}, "run_in": "r²SCANh", "as_run": ["Our DFT code calculated the crystal as relaxed in r²SCAN+rVV10, with no atom moved and in its magnetic order, in r²SCANh, which has 10% exact exchange at every range, with the rest of exchange and correlation from r²SCAN."], "in_general": "Bands and any moments are made self-consistent in the hybrid from the ground state's magnetic order, with atoms held and without spin–orbit coupling. The less a crystal screens, the more exact exchange it needs. In our tests against 125 nonmagnetic solids' measured gaps, HSE06 was mostly nearer where PBE0 gave under 5 eV, which averaged 0.5 too wide. PBE0 was nearer above. Beyond 6.5 eV both fell short. Our DFT code gives the levels and the moments, and our own scripts find the band edges among them.", "caveats": ["Those differ slightly, which adds to the error of any difference between the runs, and can by itself fail a check.", "With divalent europium a hybrid's gap can depend on the code. In HSE06, on the same structures of 18 such crystals, VASP's gap was 6 to about 75% narrower than that of our DFT code, with a median of 13%. The difference was mostly about 0.2 eV, so it matters most in narrow gaps. Our DFT code is probably nearer to HSE06's own result, since its all-electron and PAW gaps agreed within 3% in three such crystals, though no independent code has confirmed that."]}, "notes": ["Our DFT code calculated the crystal as relaxed in r²SCAN+rVV10, with no atom moved and in its magnetic order, in r²SCANh, which has 10% exact exchange at every range, with the rest of exchange and correlation from r²SCAN."], "values": {"band_gap_by_r²SCANh_in_eV": 0.97}, "structure": {"cell": {"a": 4.684, "c": 7.655}, "sites": [["Eu", "1a", 0, 0, 0], ["Mg", "2d", "1/3", "2/3", 0.3695], ["Sb", "2d", "1/3", "2/3", 0.7487]], "relaxed_in": "r²SCAN+rVV10", "starting_structure": "a measured one from the Crystallography Open Database"}, "notes_on_the_results": {"notes": ["Band gap (r²SCANh): 0.97 eV, indirect. The least direct gap is 1.23 eV. That is in the zone of the magnetic cell, which is twice as large as the crystal's primitive cell and folds its bands. r²SCAN+rVV10's own gap is 0.12 eV, and its least direct gap is 0.25 eV. With divalent europium this gap depends on the code: VASP's is usually narrower than our DFT code's.", "Moments in r²SCANh: Eu 6.95 (6.92 before) μB, with a net moment of 0.00 μB per formula unit."]}, "run_times": {"this_calculation": ["Our DFT code, r²SCANh single point (10 atoms, 36 k-points, spin-polarised): 19 s on 16 vCPUs (AMD EPYC).", "Our DFT code, r²SCANh single point with band energies, 2 runs (10 atoms, 36 k-points, spin-polarised): 27 s (bands at 3 k-points) and 40 s (bands at 5 k-points) on 16 vCPUs (AMD EPYC).", "Our DFT code, PBEsol+U single point (10 atoms, 9 k-points, spin-polarised): 5 s on 4 vCPUs (AMD EPYC).", "Our DFT code, r²SCANh single point (10 atoms, 36 k-points, spin-polarised): 50 s on 16 vCPUs (AMD EPYC).", "Together these used 37 vCPU-minutes."]}}